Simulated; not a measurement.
{"property": "core-level binding energies and their shifts (XPS)", "molecule": "CO2", "molecule_name": "carbon dioxide", "structure_from": "One conformer of a single free molecule, which r²SCAN+rVV10 in our DFT code relaxed from the learned potential OrbMol's. Some such vapours are largely dimers, and some of these compounds may never have been made.", "series": ["Core levels of oxidants, as free molecules, changing the oxidant"], "definition": "A binding energy is the energy that takes one electron out of that atom's core shell, with the other electrons relaxed and the nuclei held, as in the main line of an X-ray photoelectron spectrum (XPS). It counts from the vacuum level. A shift is this line less the other, so that a positive one is a higher binding energy. Its initial-state part is the change in the depth of the shell's Kohn–Sham level without a hole, and its final-state part is the rest, which is negative where the hole is better screened. Satellites, multiplets and vibrations are left out.", "method": "Plane-wave PAW DFT in VASP 6.6.1, in r²SCAN, HSE06, RPBE and PBEsol, all on that one structure, with a cutoff of 450 eV, real-space projectors, Gaussian smearing of 0.05 eV and a cube 13 Å wide, with the Coulomb kernel cut off. The PAW files are O and C. Each energy is the difference of two self-consistent total energies, with and without the hole (ΔSCF). The hole is spherical and has no spin, and the rest of the core is frozen. The runs have no spin. The electron leaves the molecule. With a hole the bands' fillings are held, with few or no empty bands, so VASP's warnings of too few bands and of their order are expected. The energy is minimised until a step gains under 3 meV, or for at most 40 steps (twice, if those still gain over 30), in PBEsol from the ground state's orbitals, and then in each other functional from the last one's. That aims at the state which grows out of the ground state, though where the hole pulls an empty level down, electrons can drift into it. Charges are Bader's, from critic2, and count the hole's own. They're only a rough guide to a shift, since a hole makes its atom's basin swell, and the border between two atoms of one element moves easily.", "scale": "The calculation gives only differences, so each functional is made to match one measured line of each element, which no shift depends on: O 1s at 539.9 eV in H2O gas (as given by Ozaki et al., 2016); C 1s at 290.84 eV in CH4 gas (as given by Wang and Chong, 2025).", "known_errors": "Our lab check was on free molecules. r²SCAN missed 90 measured shifts between two gases or two atoms of one by 0.14 eV on average, or 7% of their mean size (HSE06 by 0.16 eV, RPBE by 0.21 eV and PBEsol by 0.17 eV), and by 0.8 at most, and had the right sign in 86 of the 86 of 0.2 eV or more. That met our own marks. On the molecules by which we chose the PAW files, r²SCAN's shifts differed on average from those of all-electron PySCF, whose whole core relaxes, by 0.03 eV for O (2%; 8 molecules; 0.05 eV in the final-state part alone) and 0.05 eV for C (1%; 10 molecules; 0.03 eV in the final-state part alone). A line also depends on its structure: bonds 0.02 Å shorter moved one molecule's Hf 4f by 0.22 eV.", "second_code": "PySCF repeated the shifts on the same structures, also with a spherical hole that has no spin, but always in the line's own shell, and with the whole core relaxed. Its r²SCAN has all electrons, scalar relativity (X2C), and Dyall's triple-zeta basis, with its core functions on the hole's atom. That missed 84 of our check's measured shifts by 0.14 eV on average, or 7%, where VASP's r²SCAN missed them by 0.13. Its CCSD(T) correlates the valence of a Hartree–Fock state, in which our own script holds the hole as a fixed potential. It has no relativity, and def2-TZVP, which is uncontracted on the hole's atom. That missed 59 of our check's measured shifts by 0.07 eV on average, or 3%, where VASP's r²SCAN missed them by 0.10.", "lines": [{"line": "O 1s", "atom": "O1", "which_is": "O bonded to C", "atoms_like_it_with_itself": 2, "bond_lengths_ang": {"C": [1.16]}, "binding_energy_eV": {"r²SCAN": 541.44, "HSE06": 541.42, "RPBE": 541.26, "PBEsol": 541.42}, "shifts": [{"from": "free H2O's O bonded to 2 H", "eV": {"r²SCAN": 1.54, "HSE06": 1.52, "RPBE": 1.36, "PBEsol": 1.52}, "initial-state_part_in_r²SCAN_eV": 2.16, "final-state_part_in_r²SCAN_eV": -0.62}], "that_shift_in_PySCF": {"eV": {"r²SCAN": 1.49, "CCSD(T)": 1.45}}, "in_r²SCAN": {"bader_charge_without_and_with_the_hole_e": [-1.12, -0.56]}}, {"line": "C 1s", "atom": "C2", "which_is": "C bonded to 2 O", "atoms_like_it_with_itself": 1, "bond_lengths_ang": {"O": [1.16, 1.16]}, "binding_energy_eV": {"r²SCAN": 297.63, "HSE06": 297.91, "RPBE": 297.16, "PBEsol": 297.38}, "shifts": [{"from": "free CH4's C bonded to 4 H", "eV": {"r²SCAN": 6.79, "HSE06": 7.07, "RPBE": 6.32, "PBEsol": 6.54}, "initial-state_part_in_r²SCAN_eV": 5.68, "final-state_part_in_r²SCAN_eV": 1.11}], "that_shift_in_PySCF": {"eV": {"r²SCAN": 6.7, "CCSD(T)": 6.86}}, "in_r²SCAN": {"bader_charge_without_and_with_the_hole_e": [2.23, 1.09]}}], "agreement_of_the_functionals": {"shifts_whose_sign_they_agree_on": 2, "shifts_whose_sign_they_disagree_on": 0, "their_mean_span": "0.47 eV, or 11% of the shifts' mean size"}, "structure": {"about": "In Å. The atoms with lines are numbered.", "atoms": ["O1 0.00 0.00 0.00", "C2 -1.14 0.19 -0.01", "O -2.29 0.38 -0.02"]}, "run_times": ["a molecule's ground state and core hole in PySCF, in r²SCAN, 2 runs (3 atoms): 33 to 35 s each on 16 vCPUs (AMD EPYC, Intel Xeon).", "a molecule's ground state and core hole in PySCF, in CCSD(T), 2 runs (3 atoms): 28 to 29 s each on 16 vCPUs (AMD EPYC)."]}